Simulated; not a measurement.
{"formula": "KNa2Sn2Cl7", "space_group": "Imm2", "property": "band gap", "method": {"name": "HSE06, without phonons or spin–orbit coupling, but for the values that name the coupling", "program": "dft", "known_error": "In our tests on 31 oxides and halides of Zn, Cd, Ga, In, Ge, Sn or Sb, HSE06's gap was nearly always narrower than the measured one, by 0.55 eV on average."}, "notes": ["The change that spin–orbit coupling makes to the gap is from HSE06 made self-consistent with it.", "If this is a halide perovskite, its gap with the coupling is far too narrow: in our tests by 0.5 eV with germanium, and in static cubic cells by 1.1 to 2.1 with tin and 1.5 with lead.", "Coordinates of k are in the reciprocal axes of the conventional cell."], "values": {"band_gap_eV": 2.5, "gap_type": "direct", "valence_top_at": "zone-boundary point k = (0.5, 0.5, 0.5)", "conduction_bottom_at": "zone-boundary point k = (0.5, 0.5, 0.5)", "least_direct_gap_eV": 2.5, "band_gap_with_spin_orbit_eV": 2.34, "least_direct_gap_with_spin_orbit_eV": 2.34}, "structure": {"cell": {"a": 5.569, "b": 22.147, "c": 5.706}, "sites": [["K", "2a", 0, 0, 0], ["Na", "4d", 0, 0.2511, 0.3326], ["Sn", "4d", 0, 0.3765, 0.8496], ["Cl", "2b", 0, 0.5, 0.8027], ["Cl", "4d", 0, 0.1219, 0.3254], ["Cl", "4d", 0, 0.2491, 0.8288], ["Cl", "4d", 0, 0.3777, 0.399]], "relaxed_in": "r²SCAN+rVV10", "starting_structure": "a calculated one from the Alexandria database"}, "ground_state": {"method": "r²SCAN+rVV10", "program": "dft", "energy_above_hull_meV_per_atom": 70, "band_gap_eV": 2.11, "band_gap_with_spin_orbit_eV": 1.96, "magnetic_order": "none"}, "run_times": {"this_property": ["HSE06 single point with band energies, 2 runs (12 atoms, bands at 3 k-points): 7 s (9 k-points) and 15 s (25 k-points) on 16 vCPUs (AMD EPYC).", "HSE06+SOC single point with band energies (12 atoms, 9 k-points, bands at 3 k-points): 2.2 min on 16 vCPUs (Intel Xeon).", "Together these used 41 vCPU-minutes."]}}